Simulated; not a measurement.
{"formula": "CsSnPS4", "space_group": "Pnma", "property": "electronic permittivity and Born charges", "method": {"name": "HSE06 perturbation theory, with the ions held, on the structure from r²SCAN+rVV10", "program": "dft", "known_error": "In our tests of HSE06 on 19 crystals without moments, the electronic permittivity was typically 2% from the measured one, and at worst 35% too low."}, "notes": ["The indices and the reflectance, at normal incidence, hold well below the gap and above the vibrations, and the polarisability is by Clausius and Mossotti's relation. A single permittivity is a mean over directions, and the single index and the reflectance follow from the mean electronic permittivity. The principal indices are listed lowest first, and the birefringence is their spread.", "Tensors have x along a and y in the plane of a and b, and a Born tensor is that of the atom at its site's listed position, with a row for each direction of the field. An element's sites are numbered in the structure's order.", "The values leave out spin–orbit coupling.", "The remaining notes are on the crystal's structure and ground state.", "The gap in r²SCAN+rVV10 is typically 20 to 30% too narrow, by our tests."], "caution": "Some of these results are doubtful; see the notes after them.", "values": {"electronic_permittivity": 5.08, "refractive_index": 2.25, "principal_refractive_indices": [2.051, 2.344, 2.352], "birefringence": 0.301, "reflectance_below_the_gap": 0.148, "electronic_polarisability_Å3_per_formula_unit": 26.0, "electronic_permittivity_tensor": [[4.21, 0, 0], [0, 5.53, 0], [0, 0, 5.49]], "born_charges_e": [{"site": "Cs", "mean": 1.49, "tensor": [[1.91, 0, 0.13], [0, 1.36, 0], [0.14, 0, 1.21]]}, {"site": "Sn", "mean": 3.17, "tensor": [[2.47, 0, 0.45], [0, 3.35, 0], [0.18, 0, 3.68]]}, {"site": "P", "mean": 2.47, "tensor": [[1.1, 0, -0.44], [0, 3.46, 0], [0.14, 0, 2.86]]}, {"site": "S1", "mean": -1.89, "tensor": [[-1.22, 0, 0.18], [0, -1.55, 0], [0.27, 0, -2.9]]}, {"site": "S2", "mean": -1.54, "tensor": [[-1.59, 0, 0.17], [0, -1.02, 0], [0.15, 0, -2.0]]}, {"site": "S3", "mean": -1.85, "tensor": [[-1.33, -0.2, -0.01], [-0.46, -2.8, -0.5], [0.11, -0.29, -1.43]]}]}, "structure": {"cell": {"a": 18.311, "b": 6.667, "c": 6.194}, "sites": [["Cs", "4c", 0.204, 0.25, 0.1156], ["Sn", "4c", 0.5009, 0.25, 0.7867], ["P", "4c", 0.4043, 0.25, 0.3093], ["S", "4c", 0.0169, 0.25, 0.1445], ["S", "4c", 0.3522, 0.25, 0.5955], ["S", "8d", 0.1217, 0.4992, 0.6351]], "relaxed_in": "r²SCAN+rVV10", "starting_structure": "a calculated one from the Materials Project"}, "ground_state": {"method": "r²SCAN+rVV10", "program": "dft", "energy_above_hull_meV_per_atom": 16, "magnetic_order": "none"}, "notes_on_the_results": {"notes": ["Those differ slightly, which adds to the error of any difference between the runs, and can by itself fail a check.", "The field's k-mesh was a little too coarse. So HSE06's response is corrected by two thirds of the change that r²SCAN shows from that mesh to a converged one, since HSE06's electronic permittivity changed by about that share in our tests. Uncorrected, the mean electronic permittivity is 5.00.", "The structure's stability wasn't tested in HSE06. In r²SCAN+rVV10 a vibration at Γ is imaginary, at 39i cm⁻¹.", "The remaining notes are on the crystal's structure and ground state.", "The crystal's relaxation moved far from the starting structure."]}, "run_times": {"this_property": ["HSE06 single point (28 atoms, 9 k-points): 24 s on 16 vCPUs (AMD EPYC).", "HSE06 DFPT permittivity and Born charges with their ground state (28 atoms, 9 k-points): 17 min on 32 vCPUs (Intel Xeon).", "r²SCAN DFPT permittivity and Born charges with their ground state (28 atoms, 9 k-points): 2.4 min on 16 vCPUs (AMD EPYC).", "r²SCAN DFPT permittivity and Born charges with their ground state (28 atoms, 18 k-points, further k-points of its own for the field's response): 93 s on 16 vCPUs (AMD EPYC).", "Together these used 10 vCPU-hours."]}}